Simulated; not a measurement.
{"formula": "Y5Ga2Ge", "space_group": "I4/mcm", "property": "optical response and colour of a metal", "method": {"name": "r²SCAN", "program": "dft", "known_error": "In our tests on 21 metals, its reflectance near 633 nm missed the measured one by 4 percentage points in the median, but by 19 to 28 in copper, TiN and AuAl₂, and in an earlier test by 38 in VN."}, "notes": ["The spectrum is that of independent particles, without local fields or spin–orbit coupling. The free electrons' damping isn't calculated, but taken as 0.1 eV. The transitions between bands are smeared by 0.1 eV, and their lifetimes, which would smooth peaks and dips, are left out.", "A reflectance is a flat surface's at normal incidence, and the colour is that of its mirror reflection in daylight. They and ε are means over polarisations. The film is free-standing and has that mean ε, and the sunlight is AM1.5G. The sphere is far smaller than the wavelength, and a value for a range is a mean over photon energy. The dip is the lowest clear local minimum from 390 to 750 nm, and its place is only rough.", "The lowest plasmon is taken as the first energy at which ε₁ rises through zero with an ε₂ under 2, or under 5 if that zero is sharp. The strongest peak of energy loss can lie far higher. Over 8 eV ε₁ often grazes zero, so the plasmon can be many eV wide, and another zero could have counted. Its energy hasn't been tested against measurement."], "structure": {"cell": {"a": 7.697, "c": 13.699}, "sites": [["Y", "4c", 0, 0, 0], ["Y", "16l", 0.167, 0.667, 0.1472], ["Ga", "8h", 0.3749, 0.8749, 0], ["Ge", "4a", 0, 0, 0.25]], "relaxed_in": "r²SCAN", "starting_structure": "a calculated one from the Alexandria database"}, "values": {"unscreened_plasma_energy_of_free_electrons_eV": 1.74, "least_unscreened_plasma_energy_over_polarisations_eV": 1.5, "polarisation_of_plasmon_and_onset": "across c", "lowest_plasmon_eV": 13.74, "interband_onset_eV": null, "reflectance_percent": {"450 nm": 35, "550 nm": 41, "633 nm": 54, "650 nm": 56}, "permittivity_at_633_nm": {"ε1": -4.0, "ε2": 12}, "dip_in_reflectance": {"wavelength_nm": 410, "reflectance_percent": 34}, "interband_ε2": {"0.5 eV": 54, "0.75 eV": 29, "1 eV": 27, "1.25 eV": 32, "1.5 eV": 26, "2 eV": 11, "3 eV": 8.2, "5 eV": 8.1}, "plasmonic_quality_−ε1/ε2_at_633_nm": 0.33, "colour_CIELAB": {"L*": 72, "a*": 8, "b*": 9, "C*": 12}, "sunlight_absorbed_by_an_opaque_piece_percent": 48, "daylight_through_a_10_nm_film_percent": 42, "width_of_hyperbolic_range_eV": 0.0, "absorption_of_a_small_sphere_in_water_um2_per_um3": {"400 to 700 nm": 22, "700 to 1350 nm": 5.4}, "mean_interband_ε2_from_800_to_2500_nm": 32}, "ground_state": {"method": "r²SCAN", "program": "dft", "energy_above_hull_meV_per_atom": 38, "magnetic_order": "none"}, "notes_on_the_results": {"notes": ["The free electrons' plasma energy is 1.74 eV (1.8 across c and 1.5 along c). The plasmon is given for light polarised across c, where the crystal conducts best. That polarisation's ε₁ first rises through zero at 0.76 eV, but with an ε₂ of 26 that is too damped to count as a plasmon. The lowest zero that is sharp, or has little loss, is the plasmon at 13.74 eV.", "Up to 8 eV, the mean ε₂ of the transitions between bands has a local peak of 10 at 4.1 eV. For light polarised across c, the ε₂ of the transitions between bands is already over 1 at 0.3 eV, the lowest energy that is looked at, so no onset is given. A clear window, in which it stays under 1 just above the plasmon, is looked for only where the plasmon lies under 5 eV.", "The absorption of a small sphere of it in water has no strong, clear peak between 0.5 and 5 eV, but rises to 62 μm² per μm³ by 5 eV. The sphere's plasmon needs ε₁ near −3.5 and a small ε₂.", "From 3.83 eV to 4.66 eV, ε₁ is negative for one polarisation and positive for another, and that is the widest of several such stretches. But to count as hyperbolic it has to be larger in size than ε₂ in both, and no such range is 0.05 eV wide. Within that stretch it comes nearest at 4.32 eV, where ε is 2.3 + 10i across c and −1.4 + 8.6i along c."]}, "run_times": {"this_property": ["r²SCAN single point with independent-particle optics (16 atoms, 144 k-points, 36-point k-mesh for the optics, 258 bands, k·p interpolation between the k-points): 3.3 min on 4 vCPUs (Intel Xeon)."]}}